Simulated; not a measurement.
{"formula": "Ca3InSn2", "space_group": "P4/mmm", "property": "Mössbauer parameters", "of": {"nucleus": "119Sn"}, "method": {"name": "r²SCAN", "program": "dft", "known_error": "In our tests its isomer shifts missed 27 measured ones by 0.12 mm/s on average, and its splittings were typically a quarter off, and too large for tin(II)."}, "notes": ["The parameters are for atoms at rest. Velocities are for the γ ray of 23.87 keV. The splitting has the sign of eQVzz, for the excited level's tabulated quadrupole moment Q of −132 mb (Stone, IAEA, INDC(NDS)-0833, 2021).", "The isomer shift is against CaSnO₃ or SnO₂, from the density at the nucleus by a straight line that is fitted to the measured shifts of 27 sites. How well it ranks similar crystals hasn't been tested.", "Spin–orbit coupling is left out, which can move the gradients at and beside In and Sn. In our tests it moved some heavy elements' by next to nothing, and Bi's in Bi₂Se₃ by over half."], "structure": {"cell": {"a": 3.824, "c": 11.659}, "sites": [["Ca", "1a", 0, 0, 0], ["Ca", "2g", 0, 0, 0.3354], ["In", "1d", 0.5, 0.5, 0.5], ["Sn", "2h", 0.5, 0.5, 0.1741]], "relaxed_in": "r²SCAN", "starting_structure": "a calculated one from the Alexandria database"}, "values": {"sites": {"Sn": {"isomer_shift_mm_per_s": 2.29, "quadrupole_splitting_mm_per_s": 0.54, "Vzz_1e21_V_per_m2": -6.55, "asymmetry": 0, "Vzz_axis": "along c"}}}, "ground_state": {"method": "r²SCAN", "program": "dft", "energy_above_hull_meV_per_atom": 88, "magnetic_order": "none"}, "notes_on_the_results": {"notes": ["By Löwdin's projections, Sn's valence shell holds 1.53 s and 3.03 p electrons, of which the p orbital along the axis of Vzz holds 1.07 electrons, and the two across it 0.98 each on average. These counts move charge from anions to cations, so they compare only between sites with like neighbours, and to about 0.03 electron. In our tests an imbalance of under 0.2 electron followed the gradient poorly. In a few test crystals an s electron was worth about +3.6 mm/s of shift, and a p electron −0.4."]}, "run_times": {"this_property": ["r²SCAN single point with electric field gradients (6 atoms, 2,250 k-points): 11 s on 16 vCPUs (AMD EPYC).", "r²SCAN single point with electric field gradients (6 atoms, 1,152 k-points): 16 s on 4 vCPUs (AMD EPYC).", "r²SCAN single point (6 atoms, 486 k-points): 12 s on 4 vCPUs (AMD EPYC).", "Together these used 4.8 vCPU-minutes."]}}